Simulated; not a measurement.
{"defect": "interstitial H", "place": "8.7 Å from the electrode's outer plane at interface 1, in the amorphous Al₂O₃", "stack": "amorphous Al₂O₃ between W(110) electrodes", "series": ["Interstitial H, in a stack of amorphous Al₂O₃ between W(110) electrodes, by its depth", "Interstitials in the middle of the oxide, in a stack of amorphous Al₂O₃ between W(110) electrodes, by the element", "Interstitial H in the middle of the oxide, for amorphous Al₂O₃ between electrodes, by the electrode"], "model": "The clean cell has 245 atoms and an area of 114 Å², with sides of 10.4 and 11.0 Å. It repeats the electrode and the oxide with no vacuum, so it's a shorted capacitor with two interfaces, whose outer planes of metal are 18.2 Å apart. The electrode is 5 atomic planes of bcc W(110). It has r²SCAN's lattice. The oxide has its exact formula, with no further oxygen for the electrode. So thin a glass lies partly in layers along the electrodes. The learned potential PET-MAD melted the oxide and cooled it over 19 ps to its bulk's density, with springs that kept the electrode whole and the layers from mixing. r²SCAN took the lowest of 3 such stacks, tried 42 local disturbances on it (none of the last round lowered it by over 0.06 eV), and relaxed its atoms and period. It is one model, and a real interface has many structures. A barrier comes from a straight line through the oxide's inner potentials, extended towards the metal, though in a glass they can bend. ", "method": "Plane-wave PAW DFT, with waves that fade out about a cutoff of 510 eV and end at 561, a shifted 2×2×1 k-mesh and 0.2 eV of Gaussian smearing, extrapolated to none. The meta-GGA r²SCAN and the screened hybrid HSE06 each relaxed all the atoms, and the meta-GGA LAK is a single point on r²SCAN's structures. Each functional's last run had a search for lower electronic states, and a free spin unless a note says otherwise. A hybrid gives the oxide the widest gap of these, and is the least suited to the metal. The learned potential PET-MAD relaxed 28 starts at this site. r²SCAN relaxed 3 of the resulting forms, and then the lowest with its ions moved as for a higher and a lower charge. HSE06 began from r²SCAN's lowest, from any near rival of another charge, and with those moves if a level lay near the Fermi level. Before r²SCAN's lowest form was chosen, another learned potential relaxed 64 distortions of the best so far, and r²SCAN relaxed 1 of the new forms that it gave. The lattice is the clean stack's. Every formation energy includes r²SCAN's step to a 4×4×1 mesh, which is −0.00 eV. The oxide's band edges are its bulk's in the same functional, lined up by the potential at its inner atoms. A glass's lie in the tails of its bands. The cell is neutral, so any charge on the defect comes from the electrodes, whose Fermi level sets it. Every value is for this cell's 8.8 × 10¹³ defects per cm², with no correction to a lone defect. Inside the oxide that density favours smaller charges, lowers a positive defect's levels and raises a negative one's. No value has vibrations or temperature.", "known_errors": "Against 10 measured barriers for electrons, in stacks with stoichiometric interfaces, HSE06 was 1.34 eV off on average (42% of their size), mostly too low. That failed our check, as it did no better between like cases than predicting no change. Against 8 measured barriers for electrons, in stacks with oxidised interfaces, HSE06 was 0.80 eV off on average (25% of their size), mostly too low. That failed our check, as it did no better between like cases than predicting no change. A defect's shift of the barrier had the measured sign in 9 of 9 cases in HSE06, as a median over sites, though 7 of those medians were under 0.1 eV. No formation energy or size of a shift was checked. Where this model's barriers differ from a real gate's, a defect inside the oxide can take another charge there, and its energy differs by about its charge times that. In r²SCAN, doubling the cell's area (at one k-point) lowered the formation energies of charged defects inside the oxide by 0.07 to 0.21 eV in HfO₂ (four cases, averaging 3.5% of their mean size) and by 0.4 to 0.5 eV in SiO₂ (three, 23%). It moved two in amorphous Al₂O₃ by −0.1 and +0.7 eV, the second of which had rebuilt the small cell's glass, and two at an interface by up to 0.06 eV. A harder search, from other random starts, agreed within 0.02 eV in 22 of 23 sampled cases, and lowered one O vacancy in a glass by 1.4 eV (23%). Both used only PET-MAD. Further starts from another learned potential lowered 5 of 50 cases by over 0.1 eV, by a median of 0.4 eV (19%) and up to 4.8, and the method says whether this case had those. No search annealed, so a lower form can still be missed, above all in a glass.", "notes": ["In HSE06 charge −1 is only 0.01 eV higher.", "In LAK charge +1 is only 0.05 eV higher.", "By a continuum model that is good to about a factor of two, with a charge of +1 its periodic copies raise the formation energy by roughly 0.1 eV, against a lone defect's between the same electrodes.", "By a continuum model that is good to about a factor of two, with a charge of −1 its periodic copies raise the formation energy by roughly 0.1 eV, against a lone defect's between the same electrodes.", "Only places within 3 to 4 Å of one void were tried, and in a glass a search from 1 Å away has ended half an eV apart.", "In HSE06, LAK and r²SCAN the program warned that some Bader basins are unstable, as they can be in a metal, so those atoms' charges are less sure."], "conventions": "A formation energy exchanges atoms with H₂ molecules. Edges and peaks count from the Fermi level, and the near atoms' places from the defect, with z rising through the oxide from interface 1 to 2. The barrier runs from the Fermi level to the oxide's conduction edge, and HSE06's is for its own relaxed stack. The bands' shift fades towards a far electrode because the two are shorted. A peak is one in the density of Kohn–Sham states on the oxide's atoms near the defect, between −5 and +2.8 eV, and isn't a charge transition level. An orbital of both spins that lay wholly on those atoms would count as two states. The defect's charge state counts from the clean site, and is inferred from the count of electrons, the spin and the electrode's gain of Bader electrons, where those agree. Other charge states are given if they were found within 0.7 eV in r²SCAN, or 0.35 in HSE06. The electrode's gain is a tenth to four fifths of the charge, since the oxide's polarisation offsets part of it, and its outer layer can take part.", "formation_energy_eV": {"HSE06": 1.29, "r²SCAN": 1.3}, "inferred_charge_state": {"HSE06": "+1", "LAK": "−1", "r²SCAN": "−1"}, "other_charge_states_found_eV_higher": {"HSE06": {"−1": 0.01}, "LAK": {"+1": 0.05}, "r²SCAN": {"+1": 0.13}}, "agreement_of_the_functionals": {"formation_energy": "the same sign in all, with a spread of 0.14 eV, or 10% of its mean size"}, "relaxed_structure": {"HSE06": {"place": "7.6 Å from the electrode's outer plane at interface 1, in the amorphous Al₂O₃", "bonds_angstrom": {"H246": {"O116": 0.99}}, "largest_move_of_a_host_atom_angstrom": {"within 5 Å": 0.21, "beyond": 0.06}, "near_atoms_angstrom": {"H246": [0.0, 0.0, 0.0], "O116": [0.96, 0.05, 0.22], "O82": [-1.73, 0.65, 0.15], "Al150": [1.01, -0.15, 2.02], "Al93": [1.63, 1.64, -0.79], "O225": [0.21, 1.45, -1.97], "O143": [-0.66, -0.7, 2.35], "O87": [0.68, -1.46, -1.97], "Al186": [2.07, -1.22, -0.86], "Al110": [-1.28, 2.28, -0.75], "O209": [0.42, 2.74, 0.21], "Al158": [-2.04, 0.38, 1.89], "Al89": [-0.08, -0.08, -2.92], "O162": [-1.73, -0.99, -2.32], "Al135": [-2.84, -0.07, -1.21], "O183": [2.73, 0.37, -1.54], "O85": [1.72, -2.67, 0.17]}}, "r²SCAN": {"bonds_angstrom": {"H246": {"Al190": 1.65, "Al193": 1.87}}, "new_bonds_between_host_atoms_angstrom": {"Al198–O222": 1.99}, "broken_bonds_angstrom": {"O134–Al193": 2.69, "Al190–O222": 2.59}, "largest_move_of_a_host_atom_angstrom": {"within 5 Å": 0.83, "beyond": 0.21}}}, "other_minima_without_the_electronic_search": {"r²SCAN": [{"eV_higher": 0.13, "bonded_to": "one O"}, {"eV_higher": 0.67, "bonded_to": "one O"}]}, "electrons": {"HSE06": {"oxide_edges_nearest_the_defect_in_the_clean_stack_eV": {"valence": -4.02}, "those_edges_as_the_layer_of_defects_shifts_them_eV": {"valence": -4.46, "conduction": 0.98}, "peaks_that_it_adds_in_that_gap": "none found", "bader_electrons_gained_by_the_electrode": 0.42, "bader_charges": {"H246": 0.64, "O116": -1.55}, "their_changes_from_the_clean_stack": {"O116": 0.16}, "spin_on_the_near_atoms_muB": 0.0, "shift_of_the_oxide's_bands_eV_by_distance_from_that_interface": {"3 Å": -0.15, "7 Å": -0.39, "10 Å": -0.39, "12 Å": -0.31, "15 Å": -0.16}}, "LAK": {"oxide_edges_nearest_the_defect_in_the_clean_stack_eV": {"valence": -3.29}, "those_edges_as_the_layer_of_defects_shifts_them_eV": {"valence": -2.82, "conduction": 1.66}, "peaks_that_it_adds_in_that_gap": "none found", "bader_electrons_gained_by_the_electrode": -0.47, "bader_charges": {"H246": -0.82, "Al190": 2.56, "Al193": 2.58}, "their_changes_from_the_clean_stack": {"Al190": -0.03, "Al193": -0.01}, "spin_on_the_near_atoms_muB": 0.0, "shift_of_the_oxide's_bands_eV_by_distance_from_that_interface": {"4 Å": 0.18, "6 Å": 0.4, "9 Å": 0.46, "12 Å": 0.38, "15 Å": 0.19}}, "r²SCAN": {"oxide_edges_nearest_the_defect_in_the_clean_stack_eV": {"valence": -3.24}, "those_edges_as_the_layer_of_defects_shifts_them_eV": {"valence": -2.78, "conduction": 1.59}, "peaks_that_it_adds_in_that_gap": [{"eV": -2.6, "state": "filled", "states_on_the_near_atoms": 1.7, "mostly_on": ["H246", "O222", "O195", "O112"]}], "bader_electrons_gained_by_the_electrode": -0.43, "bader_charges": {"H246": -0.8, "Al190": 2.54, "Al193": 2.58}, "their_changes_from_the_clean_stack": {"Al190": -0.04, "Al193": -0.01}, "spin_on_the_near_atoms_muB": 0.0, "shift_of_the_oxide's_bands_eV_by_distance_from_that_interface": {"4 Å": 0.18, "6 Å": 0.39, "9 Å": 0.46, "12 Å": 0.38, "15 Å": 0.18}}}, "run_times": ["search of the defect's forms with the learned potential PET-MAD (246 atoms): 445 s on 16 vCPUs (AMD EPYC).", "relaxation with r²SCAN (245 atoms): 70 s on 16 vCPUs (AMD EPYC).", "single point with r²SCAN, 4 runs (245 to 246 atoms): 233 to 629 s each on 32 vCPUs (AMD EPYC, Intel Xeon).", "relaxation with r²SCAN, 6 runs (246 atoms): 258 to 799 s each on 32 vCPUs (AMD EPYC, AMD EPYC 9755, Intel Xeon).", "relaxations with a learned potential, and not DFT (246 atoms): 13 s on one shared H100.", "single point with r²SCAN (246 atoms): 14 s on one H100.", "single point with HSE06 (245 atoms): 130 s on one H200.", "relaxation with HSE06, 3 runs (245 to 246 atoms): 26 to 47 s each on one H100.", "single point with HSE06, 3 runs (245 to 246 atoms): 126 to 158 s each on one H100.", "single point with LAK (245 atoms): 641 s on 32 vCPUs (AMD EPYC).", "single point with LAK, 2 runs (246 atoms): 48 to 49 s each on one H100."]}